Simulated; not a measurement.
{"material": "amorphous SiO₂/largely crystalline HfO₂ with an oxide layer of 50% La and 50% Pr", "family": "dipole layers between amorphous silica and largely crystalline hafnia", "design": {"dopant": "Pr", "codopant": "La", "share": 50}, "added_cations_1e14_per_cm2": {"La": 3.63, "Pr": 3.63}, "method": "Learned potentials made this structure. NEP89 quenched the two films, and PET-MAD relaxed them, and then, with every mass set to 25 u, melted the middle of the stack at 5000 K, held it at 3200 K for 4.5 ps, cooled it to 1400 K in 9 ps and then to 100 K, and relaxed it. r²SCAN in our DFT code at 500 eV (PAW, Γ point, dipole correction) then relaxed it for up to 12 steps, towards 0.12 eV/Å. Atoms tagged 0 stayed where the potentials put them, and those tagged 2 moved as one body. The undoped stacks' and crystalline oxides' values were calculated beforehand in our DFT code, with the same PAW files. A threshold shift is the vacuum step of a blank, which is the same stack with a layer of HfO₂, less this stack's. The learned potential is poor for open 4f shells, so it melted La in place of Pr, and only the DFT relaxation tells the two apart. There Pr is trivalent, with its 4f electrons held in the core, so their levels are left out of the gap.", "check_against_measurements": "This method missed its check: for six elements, differences between mean shifts were 0.32 V off, where 0.25 was allowed and predicting no change gives 0.44. That supports a large change's direction, and not its size. The other quantities are unchecked. No measured shift was compared for Pr.", "limits": "There is no silicon channel, gate metal or fixed charge, and the layer was put at the interface by hand. The potentials have no explicit long-range electrostatics. PET-MAD's energies favour large dipoles more than r²SCAN's do, so it probably exaggerates differences between layers. The slab's free faces can set its gap. The melt's height is fixed by an assumed volume for each oxide, which the added thickness mostly repeats.", "note": "This is one small glass. Its step scatters from glass to glass by 0.6 to 1.2 V, depending on the layer, so only the mean of many is a prediction. A state's shares are as our DFT code divides it among the atoms, and another division would give other shares.", "caution": "Some of these results are doubtful; see the notes after them.", "zero_of_the_shifts": "The blank only adds HfO₂ to HfO₂, which should shift nothing, yet its vacuum step lies 0.26 ± 0.05 V from that of the stack with no layer, for an unknown cause. So the zero of these shifts is unsure by about that much, and those from the blank were mostly more negative than the measured ones.", "threshold_shift_of_all_cells_V": {"mean": -0.665, "standard_error": 0.074, "cells": 126, "mean_from_the_stack_with_no_layer": -0.4}, "r2SCAN": {"vacuum_step_hafnia_less_silica_eV": -0.562, "slab_gap_eV": 4.365, "highest_filled_state_shares": {"O": 0.93, "Si": 0.0, "Hf": 0.01, "La": 0.03, "Pr": 0.03}, "lowest_empty_state_shares": {"O": 0.4, "Si": 0.0, "Hf": 0.6, "La": 0.0, "Pr": 0.0}, "threshold_shift_V": -0.958, "largest_force_left_eV_per_angstrom": 0.116, "dopants": {"La": {"effective_coordination_number": 5.43, "oxygen_bond_angstrom": 2.428, "share_of_its_oxygens_on_Si": 0.35, "share_of_its_oxygens_on_Hf": 0.65}, "Pr": {"effective_coordination_number": 4.57, "oxygen_bond_angstrom": 2.37, "share_of_its_oxygens_on_Si": 0.45, "share_of_its_oxygens_on_Hf": 0.55}}, "Si_O_Si_bridges": 41, "oxygens_on_one_Si": 14, "O_O_bonds": 0}, "structure_from_the_learned_potentials": {"cell_angstrom": [10.5, 10.5, 30.0], "elements": "O Si O Si O O O Si O O Si Si O O Si Si O Si O Si O O O O O O Si O O Si Si O Si O O O O O O O O O Si O Si Si Si Si O O O O O O O O Si Si O O O O Si Si O O Si O O O O Si O O Hf O Hf O O O O O O O Hf Hf O Hf O O O O O O O O O O O Hf O Hf O O O Hf Hf O Hf O Hf O O O O Hf O O O O O Hf Hf Hf O Hf O Hf O O O O O Hf Hf O Hf Hf Hf O Hf O Hf O O La O Pr La Pr La O La O O O O O O O Pr Pr O O", "tags": "10011010111001110001011000111001110010000001100101111000100010110011111012112111111111122212211122222221211122212221212122211111222121122221112211111111111111111111", "positions_angstrom": [[5.298, 6.841, 15.902], [8.084, 5.656, 6.793], [2.458, 1.23, 7.989], [0.491, 1.374, 12.355], [4.314, 6.44, 10.156], [4.621, 7.228, 5.698], [2.436, 3.016, 10.068], [8.967, 0.831, 7.377], [4.012, 9.08, 10.753], [6.615, 8.794, 10.992], [2.809, 3.283, 11.653], [7.81, 8.662, 6.994], [7.625, 8.585, 8.627], [8.246, 6.858, 10.625], [3.623, 7.552, 11.158], [7.957, 8.397, 10.189], [8.011, 5.58, 8.421], [2.859, 3.557, 5.96], [8.404, 7.239, 6.466], [4.802, 5.265, 15.81], [5.014, 1.647, 7.435], [6.861, 7.318, 13.717], [9.703, 2.401, 12.126], [6.356, 9.006, 6.362], [0.539, 3.223, 8.157], [4.599, 8.04, 8.161], [5.762, 2.204, 11.297], [9.079, 4.398, 10.524], [3.205, 5.289, 15.518], [5.016, 5.669, 6.112], [3.93, 6.607, 8.587], [7.394, 8.607, 15.972], [1.254, 7.398, 9.428], [7.027, 1.054, 14.459], [9.648, 1.973, 6.428], [4.716, 5.544, 7.69], [0.661, 0.524, 10.952], [10.43, 6.488, 9.145], [6.643, 5.344, 6.028], [5.637, 10.237, 8.951], [2.336, 6.854, 8.345], [2.965, 3.714, 7.571], [6.07, 1.26, 8.582], [7.084, 2.99, 11.837], [5.434, 9.806, 10.536], [10.417, 3.417, 6.638], [4.815, 8.59, 6.632], [6.796, 7.255, 15.33], [9.85, 0.458, 8.671], [9.216, 9.313, 10.628], [0.196, 0.433, 13.604], [1.888, 2.218, 12.491], [1.991, 7.347, 10.92], [3.967, 4.629, 5.365], [7.546, 1.38, 7.935], [0.984, 8.976, 9.237], [9.809, 1.874, 17.059], [3.644, 0.997, 6.847], [3.87, 9.921, 6.417], [9.304, 4.615, 6.408], [4.45, 2.958, 11.85], [1.226, 3.705, 5.656], [9.019, 5.774, 9.673], [8.646, 3.585, 11.898], [8.76, 9.914, 6.589], [3.258, 1.998, 5.6], [10.456, 10.084, 9.867], [4.095, 7.197, 12.623], [5.897, 2.382, 9.704], [7.7, 5.933, 15.692], [2.18, 7.949, 15.544], [2.073, 2.758, 8.523], [2.729, 0.008, 18.652], [3.135, 9.082, 22.813], [1.307, 7.134, 17.093], [8.395, 7.253, 20.894], [1.383, 7.967, 23.099], [1.355, 7.83, 21.014], [3.092, 2.868, 19.015], [4.523, 5.438, 20.05], [10.361, 2.114, 18.657], [6.857, 4.666, 19.69], [4.914, 2.587, 20.927], [2.764, 7.664, 18.729], [3.133, 1.22, 20.37], [1.181, 3.793, 19.223], [7.056, 10.134, 19.191], [10.134, 0.054, 24.202], [8.382, 4.152, 24.628], [4.881, 4.151, 24.635], [5.209, 4.425, 17.164], [8.385, 1.346, 24.577], [1.386, 9.406, 24.626], [4.884, 7.789, 20.933], [6.154, 2.157, 18.573], [1.645, 5.326, 20.422], [10.133, 9.082, 22.812], [8.382, 9.404, 24.628], [4.883, 6.594, 24.578], [3.135, 5.302, 24.204], [10.13, 1.304, 22.617], [3.135, 0.051, 24.204], [1.38, 6.596, 24.571], [8.356, 2.026, 20.902], [1.379, 1.347, 24.574], [10.179, 1.212, 20.54], [10.239, 6.385, 20.535], [4.605, 10.406, 16.549], [6.634, 0.052, 24.204], [3.136, 3.832, 22.813], [8.382, 2.716, 23.102], [10.22, 7.114, 13.597], [6.629, 3.833, 22.814], [3.135, 1.305, 22.622], [4.884, 9.403, 24.631], [1.913, 3.652, 15.796], [6.628, 6.556, 22.622], [4.762, 0.083, 20.369], [6.631, 9.083, 22.812], [1.267, 2.582, 20.929], [10.133, 6.554, 22.618], [8.382, 7.967, 23.102], [6.632, 5.301, 24.206], [1.275, 9.211, 19.379], [1.543, 4.746, 17.486], [6.489, 6.504, 20.411], [10.492, 7.406, 18.88], [3.131, 6.722, 20.51], [1.386, 4.154, 24.628], [3.135, 6.555, 22.62], [4.887, 1.346, 24.58], [9.828, 4.721, 19.526], [8.385, 6.593, 24.572], [9.478, 5.688, 14.573], [5.014, 3.722, 19.143], [10.134, 3.83, 22.812], [4.883, 7.965, 23.103], [1.385, 2.716, 23.1], [10.134, 5.302, 24.201], [9.883, 9.979, 19.671], [6.528, 1.171, 20.315], [6.76, 7.298, 18.635], [4.882, 2.715, 23.104], [6.632, 1.307, 22.62], [0.76, 2.018, 16.306], [2.349, 0.008, 16.1], [3.33, 2.29, 15.559], [4.981, 9.175, 18.433], [5.664, 1.906, 15.977], [8.545, 10.144, 14.39], [1.989, 6.55, 13.635], [8.441, 4.677, 13.058], [8.635, 8.889, 18.035], [10.104, 6.422, 16.406], [5.621, 0.6, 11.516], [2.658, 4.755, 12.189], [8.828, 3.105, 16.702], [9.135, 0.448, 16.71], [5.498, 4.518, 14.546], [0.677, 4.576, 14.521], [8.183, 4.957, 17.806], [5.959, 5.568, 12.63], [0.788, 9.139, 17.362], [1.5, 0.096, 20.86]]}, "structure_after_r2SCAN": {"cell_angstrom": [10.5, 10.5, 30.0], "elements": "O Si O Si O O O Si O O Si Si O O Si Si O Si O Si O O O O O O Si O O Si Si O Si O O O O O O O O O Si O Si Si Si Si O O O O O O O O Si Si O O O O Si Si O O Si O O O O Si O O Hf O Hf O O O O O O O Hf Hf O Hf O O O O O O O O O O O Hf O Hf O O O Hf Hf O Hf O Hf O O O O Hf O O O O O Hf Hf Hf O Hf O Hf O O O O O Hf Hf O Hf Hf Hf O Hf O Hf O O La O Pr La Pr La O La O O O O O O O Pr Pr O O", "tags": "10011010111001110001011000111001110010000001100101111000100010110011111012112111111111122212211122222221211122212221212122211111222121122221112211111111111111111111", "positions_angstrom": [[5.149, 6.811, 15.84], [8.084, 5.656, 6.793], [2.458, 1.23, 7.989], [0.422, 1.367, 12.365], [4.304, 6.433, 10.158], [4.621, 7.228, 5.698], [2.419, 2.985, 10.067], [8.967, 0.831, 7.377], [4.005, 9.049, 10.762], [6.611, 8.802, 10.985], [2.757, 3.253, 11.661], [7.81, 8.662, 6.994], [7.625, 8.585, 8.627], [8.24, 6.855, 10.62], [3.595, 7.526, 11.179], [7.947, 8.389, 10.19], [8.011, 5.58, 8.421], [2.859, 3.557, 5.96], [8.404, 7.239, 6.466], [4.675, 5.227, 15.79], [5.014, 1.647, 7.435], [6.712, 7.259, 13.651], [9.652, 2.403, 12.101], [6.356, 9.006, 6.362], [0.539, 3.223, 8.157], [4.599, 8.04, 8.161], [5.72, 2.197, 11.294], [9.074, 4.398, 10.518], [3.078, 5.223, 15.508], [5.016, 5.669, 6.112], [3.93, 6.607, 8.587], [7.281, 8.572, 15.896], [1.252, 7.397, 9.429], [6.837, 1.073, 14.432], [9.648, 1.973, 6.428], [4.716, 5.544, 7.69], [0.627, 0.507, 10.973], [10.43, 6.488, 9.145], [6.643, 5.344, 6.028], [5.637, 10.237, 8.951], [2.336, 6.854, 8.345], [2.965, 3.714, 7.571], [6.07, 1.26, 8.582], [7.035, 3.015, 11.804], [5.417, 9.795, 10.534], [10.417, 3.417, 6.638], [4.815, 8.59, 6.632], [6.643, 7.228, 15.258], [9.85, 0.458, 8.671], [9.21, 9.299, 10.613], [0.078, 0.456, 13.623], [1.833, 2.188, 12.493], [1.966, 7.332, 10.921], [3.967, 4.629, 5.365], [7.546, 1.38, 7.935], [0.984, 8.976, 9.237], [9.571, 1.91, 17.081], [3.644, 0.997, 6.847], [3.87, 9.921, 6.417], [9.304, 4.615, 6.408], [4.404, 2.943, 11.846], [1.226, 3.705, 5.656], [9.017, 5.776, 9.678], [8.604, 3.596, 11.888], [8.76, 9.914, 6.589], [3.258, 1.998, 5.6], [10.448, 10.076, 9.87], [4.026, 7.141, 12.642], [5.861, 2.377, 9.699], [7.526, 5.907, 15.663], [1.947, 7.878, 15.592], [2.073, 2.758, 8.523], [2.475, -0.02, 18.705], [2.832, 9.056, 22.835], [1.05, 7.121, 17.143], [8.095, 7.236, 20.903], [1.08, 7.942, 23.121], [1.058, 7.824, 21.034], [2.808, 2.852, 19.024], [4.216, 5.431, 20.012], [10.074, 2.135, 18.682], [6.565, 4.658, 19.723], [4.625, 2.594, 20.941], [2.481, 7.643, 18.764], [2.838, 1.222, 20.396], [0.902, 3.809, 19.241], [6.755, 10.118, 19.242], [9.831, 0.029, 24.224], [8.079, 4.126, 24.65], [4.578, 4.126, 24.657], [5.078, 4.42, 17.169], [8.082, 1.32, 24.599], [1.082, 9.38, 24.647], [4.578, 7.767, 20.949], [5.895, 2.144, 18.604], [1.332, 5.308, 20.479], [9.83, 9.056, 22.834], [8.079, 9.378, 24.65], [4.58, 6.569, 24.6], [2.832, 5.276, 24.226], [9.827, 1.279, 22.639], [2.832, 0.025, 24.226], [1.077, 6.57, 24.592], [8.063, 2.022, 20.941], [1.076, 1.322, 24.596], [9.886, 1.223, 20.563], [9.941, 6.382, 20.548], [4.396, 10.355, 16.617], [6.33, 0.027, 24.226], [2.833, 3.806, 22.835], [8.078, 2.691, 23.124], [10.127, 7.08, 13.692], [6.326, 3.807, 22.836], [2.832, 1.279, 22.644], [4.581, 9.377, 24.653], [1.767, 3.642, 15.873], [6.325, 6.53, 22.644], [4.472, 0.089, 20.448], [6.328, 9.058, 22.834], [0.973, 2.588, 20.944], [9.83, 6.528, 22.639], [8.079, 7.942, 23.123], [6.329, 5.275, 24.228], [0.976, 9.215, 19.413], [1.397, 4.779, 17.542], [6.19, 6.484, 20.424], [10.198, 7.437, 18.918], [2.831, 6.69, 20.539], [1.083, 4.128, 24.649], [2.831, 6.53, 22.642], [4.584, 1.32, 24.602], [9.553, 4.762, 19.461], [8.082, 6.567, 24.594], [9.353, 5.655, 14.63], [4.738, 3.705, 19.145], [9.831, 3.804, 22.834], [4.58, 7.939, 23.125], [1.082, 2.69, 23.122], [9.831, 5.276, 24.223], [9.594, 10.006, 19.679], [6.241, 1.168, 20.352], [6.459, 7.29, 18.65], [4.579, 2.689, 23.126], [6.329, 1.281, 22.642], [0.536, 2.054, 16.357], [2.161, 0.0, 16.177], [3.142, 2.247, 15.641], [4.667, 9.154, 18.571], [5.5, 1.834, 16.0], [8.45, 10.184, 14.507], [1.9, 6.484, 13.671], [8.37, 4.675, 13.049], [8.332, 8.876, 18.094], [9.858, 6.319, 16.516], [5.582, 0.595, 11.506], [2.591, 4.73, 12.165], [8.575, 3.114, 16.688], [8.902, 0.471, 16.737], [5.362, 4.444, 14.545], [0.555, 4.557, 14.566], [7.862, 4.942, 17.798], [5.859, 5.453, 12.631], [0.533, 9.133, 17.38], [1.199, 0.104, 20.885]]}, "notes_on_the_results": {"known_limit": "Where our DFT code holds a lanthanide's 4f shell in the core, it uses pslibrary's PAW files with an added f projector. That projector was set by agreement with VASP, so a repeat in VASP isn't wholly independent. "}, "run_times": ["melt and quench of 2 cells with the learned potential PET-MAD, 64 runs (164 atoms): 2,612 to 6,873 s each on 4 vCPUs (AMD EPYC, Intel Xeon).", "r²SCAN relaxation in our DFT code, 126 runs (164 atoms): 172 to 1,145 s each on 16 vCPUs (AMD EPYC, Intel Xeon).", "HSE06 single point in our DFT code, 4 runs (164 atoms): 485 to 807 s each on 16 vCPUs (AMD EPYC, Intel Xeon)."]}